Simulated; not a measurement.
{"material": "amorphous Zr₅₃Ta₃₅Y₁₂ oxide", "family": "amorphous high-κ oxides", "design": {"base": "Zr", "second": "Y", "second_percent": 12, "third": "Ta", "third_percent": 35, "fourth": null, "fourth_percent": 0, "nitrogen": 0}, "nominal_atomic_percent": {"O": 67.9, "Ta": 11.24, "Y": 3.85, "Zr": 17.01}, "method": "One cell of this glass, which learned potentials quenched from the melt and DFT then relaxed. One cell's values scatter about the glass's. Springs kept the hot anions from pairing. So fast a quench leaves more disorder than a real glass has, and the composition may really crystallise or unmix. VASP then calculated the cells in r²SCAN+rVV10 at one k-point, without spin. A cell counts as relaxed if no force is over 0.15 eV/Å. A learned potential proposes how the ions follow a strain or a field, and directions in which it slides are pinned. That can leave one cell's modulus a fifth too high. The moduli are Voigt's averages, an upper bound. Neighbours are counted within 1.32 times the cation's usual distance to its three nearest anions, and their means are over the cations. The mean bond length averages each kind of bond's median. The formation energy is from the elements' crystals and molecules, whose runs had their own cutoff and k-meshes, with no correction. The electrons' responses are plain r²SCAN's. The spectrum is of independent electrons on a finer mesh, with the empty bands raised by HSE06's shift. Tauc's line is fitted where α is 30,000 to 200,000 per cm, and no gap is given where it ends well below the cells' lowest transitions. The index is at 633 nm, from ε∞ in a finite field, with that spectrum's dispersion.", "check_against_measurements": {"summary": "Against measurements on dense films and bulk glasses of oxides and oxynitrides, this method's mean error, and its root-mean-square error in a change, were: density 1% low and 5% (45 cases); Young's modulus 18% low and 21% (29 cases); index 1% high and 3% (34 cases); dielectric constant κ 3% low and 37% (76 cases); Tauc gap 13% low and 23% (31 cases, and 1 with no value). Over amorphous materials of all sorts, they were 1% high and 2% for 50 bond lengths, and 1% high and 13% for 53 coordination numbers. No formation energy or thermal conductivity was compared.", "properties": {"density": {"bar": "met", "least_change_taken_as_resolved": "12%"}, "Young's modulus": {"bar": "missed, with an error in a change of 21% (23% among films), against a bar of 11% and 64% for predicting no change", "least_change_taken_as_resolved": "26%"}, "refractive index": {"bar": "missed, with an error in a change of 4.1% among films, against a bar of 3.5% and 19% for predicting no change", "least_change_taken_as_resolved": "7%"}, "dielectric constant κ": {"bar": "missed, with an error in a change of 37% (45% among films), against a bar of 15% and 90% for predicting no change", "least_change_taken_as_resolved": "57%"}, "Tauc gap": {"bar": "missed, with an error in a change of 23%, against a bar of 9% and 39% for predicting no change", "least_change_taken_as_resolved": "26%"}, "mean bond length": {"bar": "missed, with an error in a change of 2.7% among films, against a bar of 2% and 22% for predicting no change", "least_change_taken_as_resolved": "4%"}, "mean coordination number": {"bar": "missed, with an error in a change of 13% (15% among films), against a bar of 10% and 69% for predicting no change", "least_change_taken_as_resolved": "17%"}}}, "known_limit": "In the comparison with measurements, five of nine films with much La or Zr had a calculated κ of 1.6 to 1.8 times the measured one, though two of LaLuO₃ had a third too little. So a rise in κ that comes from adding either may not be real.", "atoms_in_the_cell": {"O": 70, "Ta": 12, "Y": 4, "Zr": 17}, "density_g_per_cm3": 6.377, "youngs_modulus_gpa": 113.267, "mean_coordination": 6.394, "mean_bond_length_angstrom": 2.111, "formation_energy_ev_per_atom": -3.446, "static_dielectric_constant": 20.475, "refractive_index": 2.122, "tauc_gap_ev": 4.959, "bulk_modulus_gpa": 83.891, "shear_modulus_gpa": 44.419, "electronic_dielectric_constant": 4.341, "hse06_gap_between_levels_at_gamma_ev": 5.128, "failures": [], "structure_from_the_learned_potential": {"cubic_cell_side_angstrom": 11.1, "positions_angstrom": {"O": [[0.437, 9.633, 9.606], [7.088, 1.878, 3.517], [5.447, 6.307, 10.07], [9.459, 8.94, 0.077], [0.982, 3.885, 11.02], [9.454, 6.734, 2.587], [0.915, 4.714, 8.272], [9.013, 6.66, 5.224], [9.282, 0.191, 7.667], [5.873, 10.389, 3.751], [3.258, 10.59, 4.521], [3.949, 4.542, 11.087], [3.546, 9.228, 10.144], [3.394, 5.497, 8.539], [4.377, 7.475, 0.982], [0.404, 2.189, 8.887], [5.53, 2.811, 1.228], [7.724, 1.048, 0.423], [4.741, 1.795, 4.776], [3.241, 2.516, 2.621], [9.862, 7.272, 8.571], [1.394, 6.815, 9.437], [2.418, 0.941, 0.655], [8.091, 9.284, 2.303], [2.374, 8.431, 7.323], [10.203, 0.8, 10.332], [2.481, 2.59, 6.927], [1.276, 7.468, 3.235], [6.452, 8.934, 0.278], [6.333, 4.61, 4.641], [2.359, 0.164, 8.89], [7.7, 8.398, 7.111], [0.361, 7.134, 6.035], [2.878, 9.552, 1.743], [9.349, 4.29, 3.974], [9.461, 3.105, 6.968], [2.817, 2.991, 9.664], [6.896, 6.825, 2.212], [1.223, 4.609, 2.888], [1.11, 8.322, 0.528], [0.97, 1.897, 4.087], [2.925, 6.49, 5.628], [7.666, 6.345, 11.096], [6.588, 3.972, 10.254], [10.04, 2.581, 1.26], [0.7, 10.163, 4.225], [3.824, 7.612, 3.453], [11.038, 9.66, 6.861], [9.153, 9.638, 5.09], [0.325, 10.735, 1.322], [7.37, 5.59, 8.139], [6.272, 7.407, 4.712], [1.009, 4.417, 5.508], [4.851, 5.086, 2.578], [4.813, 1.371, 10.245], [4.711, 9.171, 6.128], [7.457, 4.23, 2.164], [5.268, 6.154, 6.744], [9.363, 3.836, 9.84], [7.25, 1.69, 8.771], [3.732, 4.1, 4.656], [5.322, 8.492, 8.479], [9.24, 1.158, 5.073], [6.847, 0.309, 5.867], [4.36, 0.353, 7.244], [2.186, 6.093, 0.671], [0.484, 1.051, 6.61], [5.031, 3.079, 7.955], [9.218, 0.587, 2.709], [10.083, 6.519, 0.021]], "Ta": [[5.14, 8.12, 10.427], [10.652, 10.933, 5.451], [8.548, 7.62, 1.259], [6.588, 2.033, 10.447], [2.014, 3.461, 4.012], [2.467, 7.599, 1.789], [10.633, 2.75, 10.585], [6.03, 7.879, 6.596], [2.273, 5.04, 10.144], [4.906, 0.079, 5.311], [11.021, 7.816, 10.148], [3.52, 1.952, 8.236]], "Y": [[2.276, 8.58, 4.978], [1.938, 0.365, 2.859], [10.998, 5.921, 4.139], [5.649, 8.603, 2.546]], "Zr": [[8.171, 1.578, 6.952], [7.866, 10.913, 3.997], [3.594, 9.697, 8.097], [9.627, 8.078, 6.501], [3.63, 2.536, 0.521], [0.354, 3.173, 7.032], [5.469, 4.954, 8.479], [7.809, 5.733, 3.838], [8.717, 5.693, 9.511], [5.936, 5.15, 0.868], [4.554, 5.927, 4.559], [1.88, 10.256, 11.065], [5.417, 3.15, 3.382], [9.47, 10.884, 0.903], [0.023, 0.194, 8.474], [8.792, 2.751, 2.851], [1.802, 6.309, 7.271]]}}, "structure_relaxed_by_dft": {"cubic_cell_side_angstrom": 11.062, "positions_angstrom": {"O": [[0.407, 9.588, 9.5], [7.052, 1.81, 3.417], [5.311, 6.236, 10.066], [9.442, 8.969, 0.187], [1.011, 3.746, 11.054], [9.378, 6.672, 2.578], [0.901, 4.711, 8.318], [8.998, 6.769, 5.195], [9.279, 0.016, 7.593], [5.819, 10.355, 3.73], [3.232, 10.456, 4.65], [3.897, 4.537, 0.019], [3.624, 9.145, 10.115], [3.332, 5.462, 8.558], [4.376, 7.353, 1.039], [0.454, 2.147, 8.858], [5.531, 2.866, 1.167], [7.66, 1.028, 0.435], [4.707, 1.719, 4.724], [3.18, 2.449, 2.6], [9.794, 7.338, 8.547], [1.343, 6.784, 9.486], [2.748, 0.754, 0.632], [7.991, 9.185, 2.485], [2.461, 8.355, 7.375], [10.054, 0.845, 10.156], [2.456, 2.57, 6.888], [1.213, 7.388, 3.246], [6.473, 8.888, 0.434], [6.276, 4.52, 4.677], [2.405, 0.114, 8.835], [7.775, 8.57, 6.981], [0.344, 7.121, 6.073], [2.924, 9.45, 1.742], [9.281, 4.28, 4.041], [9.352, 3.101, 7.038], [2.818, 2.965, 9.63], [6.822, 6.751, 2.259], [1.142, 4.457, 2.89], [1.11, 8.312, 0.535], [0.898, 1.67, 4.054], [2.764, 6.402, 5.593], [7.508, 6.47, 11.043], [6.671, 4.067, 10.128], [9.875, 2.546, 1.168], [0.724, 10.082, 3.922], [3.754, 7.552, 3.501], [0.23, 9.776, 6.508], [9.277, 9.777, 4.977], [0.434, 10.873, 1.141], [7.144, 6.129, 8.059], [6.262, 7.266, 4.791], [0.91, 4.275, 5.458], [4.79, 5.04, 2.619], [4.857, 1.435, 10.13], [4.911, 9.089, 6.248], [7.408, 4.21, 2.222], [5.083, 6.047, 6.699], [9.393, 3.98, 9.737], [7.3, 1.69, 8.752], [3.626, 4.03, 4.633], [5.46, 8.411, 8.549], [9.192, 1.305, 4.971], [6.867, 0.294, 5.816], [4.421, 0.362, 7.253], [2.1, 6.031, 0.737], [0.411, 1.177, 6.521], [5.018, 3.092, 7.885], [9.295, 0.551, 2.7], [9.909, 6.516, 11.051]], "Ta": [[5.188, 8.06, 10.478], [10.771, 0.076, 5.094], [8.447, 7.642, 1.325], [6.605, 2.098, 10.408], [1.947, 3.327, 4.019], [2.445, 7.534, 1.838], [10.551, 2.764, 10.485], [6.188, 7.693, 6.736], [2.204, 5.003, 10.159], [4.922, 0.015, 5.326], [10.931, 7.82, 10.141], [3.519, 1.94, 8.186]], "Y": [[2.065, 8.561, 5.04], [2.133, 0.27, 2.778], [10.923, 5.859, 4.159], [5.583, 8.528, 2.633]], "Zr": [[8.183, 1.472, 6.94], [7.835, 10.866, 3.928], [3.75, 9.616, 8.066], [9.676, 8.263, 6.393], [3.627, 2.518, 0.5], [0.277, 3.208, 7.075], [5.347, 4.981, 8.43], [7.741, 5.72, 3.887], [8.562, 5.801, 9.474], [5.859, 5.158, 0.905], [4.456, 5.882, 4.627], [1.931, 10.182, 10.941], [5.403, 3.131, 3.391], [9.501, 10.961, 0.819], [0.066, 0.173, 8.32], [8.775, 2.722, 2.896], [1.796, 6.325, 7.326]]}}, "run_times": ["melt and quench on the learned potential PET-MAD-S 1.6 (with VASP's single points, to correct its pressure), 6 runs (96 to 103 atoms): 3,296 to 4,362 s each on 4 vCPUs (Intel Xeon).", "r²SCAN+rVV10 relaxation in VASP, 6 runs (96 to 103 atoms): 351 to 784 s each on 16 vCPUs (AMD EPYC, Intel Xeon).", "r²SCAN response to a field in VASP, 4 runs (96 to 103 atoms): 1,296 to 3,291 s each on 16 vCPUs (AMD EPYC, Intel Xeon).", "r²SCAN+rVV10 force constants in VASP, 4 runs (96 to 103 atoms): 428 to 856 s each on 16 vCPUs (AMD EPYC, Intel Xeon).", "r²SCAN+rVV10 elastic constants in VASP, 6 runs (96 to 103 atoms): 722 to 1,225 s each on 16 vCPUs (AMD EPYC, Intel Xeon).", "HSE06 levels in VASP, 4 runs (96 to 103 atoms): 195 to 379 s each on 16 vCPUs (AMD EPYC, Intel Xeon).", "r²SCAN optical spectrum in VASP, 4 runs (96 to 103 atoms): 574 to 1,093 s each on 16 vCPUs (AMD EPYC, Intel Xeon)."]}